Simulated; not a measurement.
{"formula": "Ba4PuNb3O12", "space_group": "Im-3m", "property": "altermagnetism and spin splitting", "method": {"name": "r²SCAN+U (U = 1 eV on Pu)", "program": "dft", "known_error": "Its classing of a given order agreed with a second analysis for all 137 antiferromagnets in our tests, so it is as sure as the calculated order and structure."}, "notes": ["These values belong to the calculated collinear order, which may well not be the real one, and another order would have others.", "In the calculated order, spins are opposed in half of the Pu–Pu pairs at 7.28 Å and in 2/3 at 8.40 Å. The real crystal's pattern can be another.", "The values leave out spin–orbit coupling.", "The remaining notes are on the crystal's structure and ground state.", "The moments on plutonium are the spins alone, without the orbital moment, which opposes the spin and is usually as large or larger. The real moments on plutonium, and their order, may be quite different, or they may vanish. With five 5f electrons plutonium's real moment is about 1 μB at most, and with six it is zero, so a larger spin here doesn't mean a larger real moment.", "r²SCAN+U can choose the wrong magnetic order, or give one to a crystal that really has none."], "caution": "The crystal's structure or ground state is in some doubt; see the notes after the results.", "values": {"is_altermagnet": false, "largest_spin_moment_within_a_sphere_μB": 4.12}, "structure": {"cell": {"a": 8.404}, "sites": [["Ba", "8c", 0.25, 0.25, 0.25], ["Pu", "2a", 0, 0, 0], ["Nb", "6b", 0, 0.5, 0.5], ["O", "12d", 0.25, 0, 0.5], ["O", "12e", 0.2671, 0, 0]], "relaxed_in": "r²SCAN+U (U = 1 eV on Pu)", "starting_structure": "a calculated one from the Alexandria database"}, "ground_state": {"method": "r²SCAN+U", "program": "dft", "energy_above_hull_meV_per_atom": 47, "magnetic_order": "antiferromagnetic"}, "notes_on_the_results": {"notes": ["It isn't an altermagnet, since a translation takes one spin's atoms to the other's, which makes the two spins' bands the same at every k-point. None of the orders that were searched is one.", "The remaining notes are on the crystal's structure and ground state.", "An order of the f orbitals shifts atoms by up to 0.04 Å, which is averaged out in the structure that is given.", "The crystal comes out as a metal with its U, which suits insulators: a U favours moments, and an order of charges or orbitals that would open a gap can be missed."]}}